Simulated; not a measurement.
{"formula": "ZrRhAl", "space_group": "P-62m", "property": "Bader charges", "method": {"name": "r²SCAN, with Bader's analysis of the density", "program": "our DFT code", "known_error": "In our tests on over 100 crystals, our DFT code's and VASP's mean charges of an element differed by 0.01 e in the median, and by about 0.3 e at most, in perchlorates, where our DFT code's match a calculation with all the electrons."}, "notes": ["Sites are numbered by element in the order of the structure's list, and are given only where an element's atoms differ by 0.05 e or more.", "A Bader charge is not an oxidation state: in a salt it's usually smaller, and in an alloy it also counts how the atoms share the space.", "Our own script averages the atoms' charges, and gives any maximum of the density on a bond between two like atoms of a non-metal or metalloid to those atoms.", "Electrons between the atoms, as in an electride, count as an atom's unless the density has a maximum there."], "values": {"mean_charges_e": {"Zr": 1.58, "Rh": -2.81, "Al": 1.23}, "charges_of_unlike_sites_e": {"Rh1": -3.33, "Rh2": -2.56}, "mean_basin_volumes_Å3": {"Zr": 14.1, "Rh": 27.3, "Al": 10.0}}, "structure": {"cell": {"a": 7.155, "c": 3.481}, "sites": [["Zr", "3f", 0.4074, 0, 0], ["Rh", "1a", 0, 0, 0], ["Rh", "2d", "1/3", "2/3", 0.5], ["Al", "3g", 0.7443, 0, 0.5]], "relaxed_in": "r²SCAN", "starting_structure": "a calculated one from the Open Quantum Materials Database"}, "ground_state": {"method": "r²SCAN", "program": "our DFT code", "energy_above_hull_meV_per_atom": 0, "magnetic_order": "none"}, "run_times": {"this_property": ["Our DFT code, r²SCAN single point with Bader charges (9 atoms, 686 k-points): 28 s on 4 vCPUs (AMD EPYC)."]}}